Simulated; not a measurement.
{"formula": "Sr5Al2F16", "space_group": "Ccce", "property": "Raman spectrum", "method": {"name": "harmonic modes at Γ, from force constants, Born charges and Raman tensors by perturbation theory in r²SCAN, with Placzek's formula for a powder's areas at 532 nm and 300 K, off resonance", "program": "The DFT code, with our own scripts for the modes, their symmetries and their areas", "known_error": "In our tests on 40 insulators, half of 110 measured Raman lines were met within 1.4%, and nine in ten within 7%; the line of largest area was the one that is measured strongest in 8 of 10 crystals (whose spectra we took from memory), and no efficiency was set against a measured one."}, "notes": ["Strongest means of largest area. Widths aren't calculated, and a narrow line may stand taller.", "A mode whose frequency is imaginary or zero has no Raman strength.", "Only a few kinds of bond are examined in naming a mode's motion, so it may also stretch others.", "A negative frequency is an imaginary one.", "The remaining notes are on the crystal's structure and ground state.", "The gap of a halide in r²SCAN is typically 25 to 35% too narrow, by our tests."], "caution": "Some of these results are doubtful; see the notes after them.", "structure": {"origin_choice": 2, "cell": {"a": 7.457, "b": 12.487, "c": 14.084}, "sites": [["Sr", "4a", 0, 0.25, 0.25], ["Sr", "8g", 0, 0.25, 0.5332], ["Sr", "8h", 0.25, 0, 0.1221], ["Al", "8h", 0.25, 0, 0.3711], ["F", "16i", 0.0494, 0.0838, 0.8715], ["F", "16i", 0.1479, 0.081, 0.4623], ["F", "16i", 0.164, 0.0841, 0.2792], ["F", "16i", 0.1907, 0.1979, 0.1038]], "relaxed_in": "r²SCAN", "starting_structure": "a measured one from the Crystallography Open Database"}, "values": {"lines_allowed_by_symmetry": 69, "strongest_line_cm-1": 573, "strongest_line_percent_of_area": 16, "strongest_line_efficiency_1e-9_per_cm_per_sr": 3.6, "total_efficiency_1e-9_per_cm_per_sr": 23, "lines": [{"frequency_cm-1": -18, "symmetry": "B3g", "area_percent_of_strongest": null, "kinetic_energy_and_motion": "F 85%; turns AlF₆ groups"}, {"frequency_cm-1": 32, "symmetry": "B2g", "area_percent_of_strongest": null, "kinetic_energy_and_motion": "F 77%, Sr 19%"}, {"frequency_cm-1": 56, "symmetry": "B3g", "area_percent_of_strongest": 4, "kinetic_energy_and_motion": "Sr 77%, F 20%"}, {"frequency_cm-1": 73, "symmetry": "B2g", "area_percent_of_strongest": "<1", "kinetic_energy_and_motion": "Sr 83%, F 16%"}, {"frequency_cm-1": 81, "symmetry": "Ag", "area_percent_of_strongest": 12, "kinetic_energy_and_motion": "Sr 60%, F 32%"}, {"frequency_cm-1": 87, "symmetry": "B2g", "area_percent_of_strongest": "<1", "kinetic_energy_and_motion": "Sr 52%, F 41%"}, {"frequency_cm-1": 96, "symmetry": "B3g", "area_percent_of_strongest": "<1", "kinetic_energy_and_motion": "F 64%, Sr 24%; shifts AlF₆ groups"}, {"frequency_cm-1": 106, "symmetry": "B1g", "area_percent_of_strongest": "<1", "kinetic_energy_and_motion": "Sr 90%"}, {"frequency_cm-1": 106, "symmetry": "B3g", "area_percent_of_strongest": 3, "kinetic_energy_and_motion": "Sr 88%"}, {"frequency_cm-1": 115, "symmetry": "B1g", "area_percent_of_strongest": 6, "kinetic_energy_and_motion": "F 97%; turns AlF₆ groups"}, {"frequency_cm-1": 122, "symmetry": "B3g", "area_percent_of_strongest": 2, "kinetic_energy_and_motion": "Sr 59%, F 35%"}, {"frequency_cm-1": 125, "symmetry": "B2g", "area_percent_of_strongest": 9, "kinetic_energy_and_motion": "F 49%, Sr 45%"}, {"frequency_cm-1": 128, "symmetry": "Ag", "area_percent_of_strongest": 5, "kinetic_energy_and_motion": "Sr 91%"}, {"frequency_cm-1": 131, "symmetry": "B2g", "area_percent_of_strongest": 9, "kinetic_energy_and_motion": "Sr 63%, F 28%"}, {"frequency_cm-1": 137, "symmetry": "B1g", "area_percent_of_strongest": 1, "kinetic_energy_and_motion": "Sr 92%"}, {"frequency_cm-1": 139, "symmetry": "B3g", "area_percent_of_strongest": 22, "kinetic_energy_and_motion": "F 59%, Sr 37%"}, {"frequency_cm-1": 143, "symmetry": "B1g", "area_percent_of_strongest": "<1", "kinetic_energy_and_motion": "Sr 74%, F 23%"}, {"frequency_cm-1": 148, "symmetry": "B2g", "area_percent_of_strongest": 8, "kinetic_energy_and_motion": "Sr 52%, F 45%"}, {"frequency_cm-1": 151, "symmetry": "Ag", "area_percent_of_strongest": 14, "kinetic_energy_and_motion": "F 99%; turns AlF₆ groups"}, {"frequency_cm-1": 156, "symmetry": "B3g", "area_percent_of_strongest": 13, "kinetic_energy_and_motion": "Sr 72%, F 28%"}, {"frequency_cm-1": 174, "symmetry": "B2g", "area_percent_of_strongest": 11, "kinetic_energy_and_motion": "F 63%, Sr 35%"}, {"frequency_cm-1": 175, "symmetry": "B1g", "area_percent_of_strongest": "<1", "kinetic_energy_and_motion": "F 84%"}, {"frequency_cm-1": 182, "symmetry": "B3g", "area_percent_of_strongest": 4, "kinetic_energy_and_motion": "F 50%, Sr 50%"}, {"frequency_cm-1": 190, "symmetry": "Ag", "area_percent_of_strongest": 16, "kinetic_energy_and_motion": "F 61%, Sr 33%"}, {"frequency_cm-1": 196, "symmetry": "B1g", "area_percent_of_strongest": 28, "kinetic_energy_and_motion": "F 95%"}, {"frequency_cm-1": 197, "symmetry": "B2g", "area_percent_of_strongest": "<1", "kinetic_energy_and_motion": "Sr 61%, F 36%"}, {"frequency_cm-1": 201, "symmetry": "Ag", "area_percent_of_strongest": 47, "kinetic_energy_and_motion": "F 98%"}, {"frequency_cm-1": 203, "symmetry": "B3g", "area_percent_of_strongest": "<1", "kinetic_energy_and_motion": "F 77%"}, {"frequency_cm-1": 207, "symmetry": "B2g", "area_percent_of_strongest": 4, "kinetic_energy_and_motion": "F 77%, Sr 21%"}, {"frequency_cm-1": 211, "symmetry": "B1g", "area_percent_of_strongest": 9, "kinetic_energy_and_motion": "F 85%"}, {"frequency_cm-1": 213, "symmetry": "B3g", "area_percent_of_strongest": "<1", "kinetic_energy_and_motion": "F 59%, Sr 40%"}, {"frequency_cm-1": 225, "symmetry": "B3g", "area_percent_of_strongest": 50, "kinetic_energy_and_motion": "F 96%"}, {"frequency_cm-1": 226, "symmetry": "B2g", "area_percent_of_strongest": 7, "kinetic_energy_and_motion": "F 77%, Sr 17%"}, {"frequency_cm-1": 231, "symmetry": "Ag", "area_percent_of_strongest": 8, "kinetic_energy_and_motion": "F 96%; bends AlF₆ groups"}, {"frequency_cm-1": 236, "symmetry": "B2g", "area_percent_of_strongest": 3, "kinetic_energy_and_motion": "F 74%, Sr 23%"}, {"frequency_cm-1": 240, "symmetry": "B1g", "area_percent_of_strongest": "<1", "kinetic_energy_and_motion": "F 95%; bends AlF₆ groups"}, {"frequency_cm-1": 246, "symmetry": "B3g", "area_percent_of_strongest": 17, "kinetic_energy_and_motion": "F 90%"}, {"frequency_cm-1": 248, "symmetry": "Ag", "area_percent_of_strongest": 32, "kinetic_energy_and_motion": "F 93%; bends AlF₆ groups"}, {"frequency_cm-1": 257, "symmetry": "B2g", "area_percent_of_strongest": 26, "kinetic_energy_and_motion": "F 90%"}, {"frequency_cm-1": 269, "symmetry": "Ag", "area_percent_of_strongest": 61, "kinetic_energy_and_motion": "F 98%"}, {"frequency_cm-1": 272, "symmetry": "B1g", "area_percent_of_strongest": 8, "kinetic_energy_and_motion": "F 88%"}, {"frequency_cm-1": 273, "symmetry": "B3g", "area_percent_of_strongest": 2, "kinetic_energy_and_motion": "F 91%; bends AlF₆ groups"}, {"frequency_cm-1": 273, "symmetry": "B2g", "area_percent_of_strongest": "<1", "kinetic_energy_and_motion": "F 91%; bends AlF₆ groups"}, {"frequency_cm-1": 293, "symmetry": "B1g", "area_percent_of_strongest": "<1", "kinetic_energy_and_motion": "F 96%"}, {"frequency_cm-1": 294, "symmetry": "Ag", "area_percent_of_strongest": 19, "kinetic_energy_and_motion": "F 97%"}, {"frequency_cm-1": 324, "symmetry": "B3g", "area_percent_of_strongest": "<1", "kinetic_energy_and_motion": "F 99%; bends AlF₆ groups"}, {"frequency_cm-1": 332, "symmetry": "B2g", "area_percent_of_strongest": "<1", "kinetic_energy_and_motion": "F 99%; bends AlF₆ groups"}, {"frequency_cm-1": 341, "symmetry": "Ag", "area_percent_of_strongest": 17, "kinetic_energy_and_motion": "F 100%; bends AlF₆ groups"}, {"frequency_cm-1": 341, "symmetry": "B1g", "area_percent_of_strongest": 4, "kinetic_energy_and_motion": "F 99%; bends AlF₆ groups"}, {"frequency_cm-1": 356, "symmetry": "B1g", "area_percent_of_strongest": "<1", "kinetic_energy_and_motion": "F 96%; bends AlF₆ groups"}, {"frequency_cm-1": 366, "symmetry": "Ag", "area_percent_of_strongest": 10, "kinetic_energy_and_motion": "F 100%; bends AlF₆ groups"}, {"frequency_cm-1": 393, "symmetry": "B3g", "area_percent_of_strongest": "<1", "kinetic_energy_and_motion": "F 73%, Al 22%; bends AlF₆ groups"}, {"frequency_cm-1": 400, "symmetry": "Ag", "area_percent_of_strongest": 4, "kinetic_energy_and_motion": "F 97%; stretches Al–F antisymmetrically"}, {"frequency_cm-1": 400, "symmetry": "B2g", "area_percent_of_strongest": "<1", "kinetic_energy_and_motion": "F 83%; bends AlF₆ groups"}, {"frequency_cm-1": 400, "symmetry": "B3g", "area_percent_of_strongest": "<1", "kinetic_energy_and_motion": "F 82%, Al 16%; bends AlF₆ groups"}, {"frequency_cm-1": 402, "symmetry": "B1g", "area_percent_of_strongest": 6, "kinetic_energy_and_motion": "F 99%; stretches Al–F antisymmetrically"}, {"frequency_cm-1": 402, "symmetry": "B2g", "area_percent_of_strongest": "<1", "kinetic_energy_and_motion": "F 80%, Al 17%; bends AlF₆ groups"}, {"frequency_cm-1": 425, "symmetry": "B3g", "area_percent_of_strongest": 3, "kinetic_energy_and_motion": "F 96%; stretches Al–F antisymmetrically"}, {"frequency_cm-1": 428, "symmetry": "B1g", "area_percent_of_strongest": "<1", "kinetic_energy_and_motion": "F 87%; bends AlF₆ groups"}, {"frequency_cm-1": 432, "symmetry": "Ag", "area_percent_of_strongest": 8, "kinetic_energy_and_motion": "F 79%, Al 20%; bends AlF₆ groups"}, {"frequency_cm-1": 443, "symmetry": "B2g", "area_percent_of_strongest": "<1", "kinetic_energy_and_motion": "F 91%; stretches Al–F antisymmetrically"}, {"frequency_cm-1": 549, "symmetry": "B3g", "area_percent_of_strongest": 4, "kinetic_energy_and_motion": "Al 58%, F 42%; stretches Al–F antisymmetrically"}, {"frequency_cm-1": 557, "symmetry": "B2g", "area_percent_of_strongest": "<1", "kinetic_energy_and_motion": "Al 60%, F 40%; stretches Al–F antisymmetrically"}, {"frequency_cm-1": 569, "symmetry": "B1g", "area_percent_of_strongest": 6, "kinetic_energy_and_motion": "F 99%; stretches Al–F symmetrically"}, {"frequency_cm-1": 573, "symmetry": "Ag", "area_percent_of_strongest": 100, "kinetic_energy_and_motion": "F 96%; stretches Al–F symmetrically"}, {"frequency_cm-1": 609, "symmetry": "B3g", "area_percent_of_strongest": "<1", "kinetic_energy_and_motion": "Al 58%, F 41%; stretches Al–F antisymmetrically"}, {"frequency_cm-1": 625, "symmetry": "B2g", "area_percent_of_strongest": "<1", "kinetic_energy_and_motion": "Al 57%, F 43%; stretches Al–F antisymmetrically"}, {"frequency_cm-1": 656, "symmetry": "Ag", "area_percent_of_strongest": 4, "kinetic_energy_and_motion": "Al 53%, F 47%; stretches Al–F antisymmetrically"}, {"frequency_cm-1": 672, "symmetry": "B1g", "area_percent_of_strongest": 1, "kinetic_energy_and_motion": "Al 58%, F 41%; stretches Al–F antisymmetrically"}], "optical_modes_by_where_symmetry_allows_them": {"Raman": "15Ag + 16B1g + 19B2g + 19B3g", "infrared": "15B1u + 18B2u + 18B3u", "neither Raman nor infrared": "15Au"}, "mean_electronic_permittivity": 2.09}, "ground_state": {"method": "r²SCAN", "program": "dft", "energy_above_hull_meV_per_atom": 0, "magnetic_order": "none"}, "notes_on_the_results": {"notes": ["Its lines under 50 cm⁻¹ aren't counted among the strongest, in the shares or in the efficiencies. They lie close to the laser's own line, and their areas go nearly as the inverse square of an unsure frequency. As calculated, and in percent of the strongest line above 50 cm⁻¹, the area is 55 at 32 cm⁻¹.", "In the vibration at 573 cm⁻¹, with the largest move of an atom taken as 0.1 Å, the first-order changes of length include +0.06 to +0.13 Å for Al–F (1.79 to 1.83 Å long, and changing most at 1.80) and −0.09 to +0.01 Å for Sr–F (2.44 to 2.59 Å long, and changing most at 2.58).", "For the three strongest lines above 50 cm⁻¹, the sites with at least 15% of the kinetic energy are: F2 (42%), F3 (31%) and F1 (23%) in the Ag line at 573 cm⁻¹; F4 (71%) and F3 (16%) in the Ag line at 269 cm⁻¹; F4 (79%) in the B3g line at 225 cm⁻¹. An element's sites are numbered in the structure's order.", "The lowest frequency is too near zero to tell whether the crystal would distort, since for such a vibration a real one under 28 cm⁻¹ can't be told from an imaginary one.", "Its harmonic spectrum, by frozen waves, has a mode of 18i cm⁻¹ at Γ, so the crystal may distort at 0 K, and all of this is for the undistorted structure."]}, "run_times": {"this_property": ["r²SCAN DFPT Γ-point phonons, permittivity and Born charges with their ground state (46 atoms, 18 k-points, further k-points of its own for the field's response): 4.1 min on 16 vCPUs (AMD EPYC).", "r²SCAN DFPT Raman tensors and χ⁽²⁾ with their ground state (46 atoms, 18 k-points, further k-points of its own for the field's response): 67 s on 16 vCPUs (AMD EPYC).", "Together these used 83 vCPU-minutes."]}}